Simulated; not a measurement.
{"formula": "Fe3VSe4", "space_group": "P-4", "property": "Bader charges", "method": {"name": "r²SCAN, with Bader's analysis of the density", "program": "our DFT code", "known_error": "In our tests on over 100 crystals, our DFT code's and VASP's mean charges of an element differed by 0.01 e in the median, and by about 0.3 e at most, in perchlorates, where our DFT code's match a calculation with all the electrons."}, "notes": ["A Bader charge is not an oxidation state: in a salt it's usually smaller, and in an alloy it also counts how the atoms share the space.", "Our own script averages the atoms' charges, and gives any maximum of the density on a bond between two like atoms of a non-metal or metalloid to those atoms.", "The remaining notes are on the crystal's structure and ground state.", "r²SCAN's large moments can open a gap in a chalcogenide or pnictide of Fe, Co or Ni that is really a metal, as FeSe is, though a real gap may also be over twice as wide.", "r²SCAN can choose the wrong magnetic order, or give one to a crystal that really has none.", "r²SCAN puts the magnetic metals Cr, Fe and Co too low in energy beside many of their compounds, so this crystal's energy above the hull may be too high."], "caution": "The crystal's structure or ground state is in some doubt; see the notes after the results.", "structure": {"cell": {"a": 5.622, "c": 5.529}, "sites": [["Fe", "1a", 0, 0, 0], ["Fe", "2g", 0, 0.5, 0.4799], ["V", "1b", 0, 0, 0.5], ["Se", "4h", 0.2412, 0.2599, 0.7491]], "relaxed_in": "r²SCAN", "starting_structure": "a calculated one from the Alexandria database"}, "values": {"mean_charges_e": {"Fe": 0.75, "V": 1.17, "Se": -0.85}, "mean_basin_volumes_Å3": {"Fe": 14.1, "V": 11.1, "Se": 30.3}}, "ground_state": {"method": "r²SCAN", "program": "our DFT code", "energy_above_hull_meV_per_atom": 70, "magnetic_order": "antiferromagnetic"}, "notes_on_the_results": {"notes": ["The remaining notes are on the crystal's structure and ground state.", "The crystal's relaxation began in space group P-43m with 8 atoms in the primitive cell, and didn't keep that symmetry.", "Against the structure on which the magnetic orders were first compared, the lowest one's relaxation strains the crystal by up to 1.7% and shifts atoms by up to 0.11 Å."]}, "run_times": {"this_property": ["Our DFT code, r²SCAN single point with Bader charges (16 atoms, 128 k-points, spin-polarised): 96 s on 16 vCPUs (AMD EPYC)."]}}